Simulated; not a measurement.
{"material": "amorphous Si₆₆Al₂₇P₇ oxide", "family": "silicate glasses and oxynitrides", "design": {"base": "Si", "second": "P", "second_percent": 7, "third": "Al", "third_percent": 27, "fourth": null, "fourth_percent": 0, "nitrogen": 0}, "nominal_atomic_percent": {"Al": 9.31, "O": 65.52, "P": 2.41, "Si": 22.76}, "method": "One cell of this glass, which learned potentials quenched from the melt and DFT then relaxed. One cell's values scatter about the glass's. Springs kept the hot anions from pairing. So fast a quench leaves more disorder than a real glass has, and the composition may really crystallise or unmix. VASP then calculated the cells in r²SCAN+rVV10 at one k-point, without spin. A cell counts as relaxed if no force is over 0.15 eV/Å. A learned potential proposes how the ions follow a strain or a field, and directions in which it slides are pinned. That can leave one cell's modulus a fifth too high. The moduli are Voigt's averages, an upper bound. Neighbours are counted within 1.32 times the cation's usual distance to its three nearest anions, and their means are over the cations. The mean bond length averages each kind of bond's median. The formation energy is from the elements' crystals and molecules, whose runs had their own cutoff and k-meshes, with no correction. The electrons' responses are plain r²SCAN's. The spectrum is of independent electrons on a finer mesh, with the empty bands raised by HSE06's shift. Tauc's line is fitted where α is 30,000 to 200,000 per cm, and no gap is given where it ends well below the cells' lowest transitions. The index is at 633 nm, from ε∞ in a finite field, with that spectrum's dispersion.", "check_against_measurements": {"summary": "Against measurements on dense films and bulk glasses of oxides and oxynitrides, this method's mean error, and its root-mean-square error in a change, were: density 1% low and 5% (45 cases); Young's modulus 18% low and 21% (29 cases); index 1% high and 3% (34 cases); dielectric constant κ 3% low and 37% (76 cases); Tauc gap 13% low and 23% (31 cases, and 1 with no value). Over amorphous materials of all sorts, they were 1% high and 2% for 50 bond lengths, and 1% high and 13% for 53 coordination numbers. No formation energy or thermal conductivity was compared.", "properties": {"density": {"bar": "met", "least_change_taken_as_resolved": "12%"}, "Young's modulus": {"bar": "missed, with an error in a change of 21% (23% among films), against a bar of 11% and 64% for predicting no change", "least_change_taken_as_resolved": "26%"}, "refractive index": {"bar": "missed, with an error in a change of 4.1% among films, against a bar of 3.5% and 19% for predicting no change", "least_change_taken_as_resolved": "7%"}, "dielectric constant κ": {"bar": "missed, with an error in a change of 37% (45% among films), against a bar of 15% and 90% for predicting no change", "least_change_taken_as_resolved": "57%"}, "Tauc gap": {"bar": "missed, with an error in a change of 23%, against a bar of 9% and 39% for predicting no change", "least_change_taken_as_resolved": "26%"}, "mean bond length": {"bar": "missed, with an error in a change of 2.7% among films, against a bar of 2% and 22% for predicting no change", "least_change_taken_as_resolved": "4%"}, "mean coordination number": {"bar": "missed, with an error in a change of 13% (15% among films), against a bar of 10% and 69% for predicting no change", "least_change_taken_as_resolved": "17%"}}}, "atoms_in_the_cell": {"Al": 10, "O": 66, "P": 2, "Si": 23}, "density_g_per_cm3": 2.35, "youngs_modulus_gpa": 79.232, "mean_coordination": 4.029, "mean_bond_length_angstrom": 1.651, "formation_energy_ev_per_atom": -2.97, "bulk_modulus_gpa": 45.056, "shear_modulus_gpa": 32.824, "failures": [], "structure_from_the_learned_potential": {"cubic_cell_side_angstrom": 11.31, "positions_angstrom": {"Al": [[3.06, 1.074, 6.325], [5.544, 10.713, 9.663], [8.875, 6.343, 8.314], [1.73, 3.711, 0.172], [6.799, 8.505, 7.523], [0.646, 10.243, 2.83], [1.51, 1.093, 9.226], [9.134, 0.788, 3.008], [6.871, 8.293, 10.221], [5.592, 2.164, 4.784]], "O": [[2.255, 7.507, 3.409], [5.847, 4.983, 0.695], [8.66, 5.063, 3.837], [3.256, 7.058, 7.708], [4.184, 2.601, 5.766], [8.946, 2.45, 3.271], [3.419, 0.783, 1.069], [1.67, 11.025, 10.433], [8.489, 3.184, 5.705], [3.444, 3.962, 0.187], [3.594, 8.099, 5.426], [5.331, 2.53, 1.393], [5.709, 3.213, 10.201], [0.34, 8.823, 1.876], [4.721, 1.006, 3.493], [8.198, 4.928, 7.61], [11.006, 5.371, 2.659], [4.289, 6.529, 2.077], [9.083, 2.254, 7.964], [10.639, 11.237, 3.678], [11.184, 7.268, 11.081], [2.124, 3.972, 6.474], [6.825, 6.89, 2.083], [6.108, 10.148, 4.358], [6.543, 3.364, 4.021], [2.359, 4.949, 3.207], [8.218, 7.765, 0.133], [6.973, 10.176, 10.876], [5.858, 11.213, 1.555], [0.741, 4.685, 10.522], [2.015, 9.096, 8.707], [5.425, 0.981, 8.969], [7.665, 7.539, 8.785], [8.508, 11.141, 4.582], [11.152, 2.879, 6.802], [2.177, 8.66, 0.022], [11.166, 1.134, 8.633], [2.63, 1.057, 7.979], [5.991, 9.262, 8.859], [5.576, 7.521, 11.157], [4.031, 10.198, 10.288], [7.637, 9.227, 2.028], [9.685, 7.326, 7.137], [6.5, 0.996, 5.678], [1.047, 3.291, 1.727], [1.664, 1.556, 5.41], [1.609, 1.995, 10.821], [4.302, 5.368, 6.086], [0.926, 7.871, 6.559], [8.482, 0.24, 1.522], [0.433, 3.626, 4.376], [3.797, 9.705, 3.342], [7.482, 9.861, 6.62], [5.776, 7.451, 6.635], [0.981, 0.205, 1.677], [9.867, 5.698, 9.532], [0.966, 6.622, 8.839], [1.478, 9.778, 4.306], [4.19, 3.465, 8.136], [10.299, 9.352, 5.607], [10.243, 0.585, 6.386], [9.201, 7.292, 2.463], [1.783, 6.475, 1.19], [3.937, 11.08, 5.632], [10.501, 6.912, 4.694], [6.618, 2.893, 7.66]], "P": [[10.414, 1.709, 7.458], [8.005, 7.763, 1.623]], "Si": [[3.74, 3.964, 6.654], [5.549, 6.508, 1.075], [4.814, 1.09, 1.798], [0.875, 4.28, 2.955], [2.751, 6.33, 2.463], [1.77, 7.654, 7.947], [2.737, 8.774, 4.229], [0.021, 6.017, 10.024], [10.689, 7.809, 6.037], [7.278, 10.575, 1.118], [10.037, 10.823, 5.168], [5.007, 3.689, 0.262], [1.906, 0.69, 0.512], [7.086, 10.844, 5.448], [4.618, 10.742, 4.236], [8.067, 3.424, 7.238], [1.079, 3.004, 5.696], [2.581, 9.618, 10.13], [0.978, 7.846, 0.774], [8.149, 3.542, 4.158], [5.46, 2.579, 8.746], [9.835, 6.112, 3.468], [4.271, 7.002, 6.441]]}}, "structure_relaxed_by_dft": {"cubic_cell_side_angstrom": 11.284, "positions_angstrom": {"Al": [[3.042, 1.063, 6.302], [5.538, 10.689, 9.641], [8.855, 6.33, 8.299], [1.73, 3.697, 0.169], [6.794, 8.482, 7.507], [0.652, 10.232, 2.837], [1.496, 1.085, 9.206], [9.134, 0.797, 2.986], [6.854, 8.279, 10.2], [5.574, 2.161, 4.77]], "O": [[2.236, 7.459, 3.449], [5.841, 4.981, 0.698], [8.646, 5.062, 3.823], [3.256, 7.021, 7.681], [4.159, 2.584, 5.747], [8.935, 2.454, 3.255], [3.402, 0.784, 1.08], [1.666, 10.996, 10.409], [8.468, 3.173, 5.684], [3.441, 3.953, 0.193], [3.617, 8.095, 5.417], [5.331, 2.522, 1.384], [5.7, 3.217, 10.166], [0.351, 8.804, 1.896], [4.711, 1.001, 3.484], [8.176, 4.917, 7.599], [10.991, 5.367, 2.632], [4.284, 6.519, 2.103], [9.043, 2.249, 7.948], [10.624, 11.223, 3.675], [11.162, 7.255, 11.072], [2.103, 3.97, 6.444], [6.813, 6.888, 2.092], [6.09, 10.109, 4.334], [6.521, 3.362, 4.006], [2.357, 4.908, 3.205], [8.199, 7.745, 0.136], [6.967, 10.149, 10.84], [5.848, 11.184, 1.547], [0.751, 4.681, 10.501], [2.035, 9.075, 8.69], [5.405, 0.979, 8.946], [7.652, 7.526, 8.775], [8.486, 11.118, 4.554], [11.117, 2.862, 6.792], [2.183, 8.644, 0.038], [11.125, 1.125, 8.62], [2.606, 1.066, 7.952], [5.965, 9.239, 8.828], [5.561, 7.516, 11.143], [4.034, 10.188, 10.292], [7.632, 9.216, 2.025], [9.67, 7.306, 7.123], [6.475, 0.985, 5.659], [1.044, 3.263, 1.719], [1.647, 1.544, 5.382], [1.612, 1.994, 10.784], [4.294, 5.347, 6.047], [0.94, 7.86, 6.539], [8.479, 0.25, 1.502], [0.396, 3.62, 4.365], [3.776, 9.674, 3.312], [7.477, 9.828, 6.594], [5.787, 7.41, 6.627], [0.959, 0.21, 1.671], [9.838, 5.692, 9.526], [0.959, 6.62, 8.82], [1.478, 9.761, 4.315], [4.161, 3.464, 8.115], [10.278, 9.332, 5.593], [10.19, 0.583, 6.385], [9.184, 7.29, 2.46], [1.795, 6.461, 1.199], [3.915, 11.037, 5.615], [10.494, 6.894, 4.681], [6.576, 2.89, 7.614]], "P": [[10.373, 1.702, 7.449], [7.99, 7.755, 1.623]], "Si": [[3.719, 3.952, 6.628], [5.534, 6.502, 1.089], [4.804, 1.087, 1.794], [0.864, 4.258, 2.944], [2.746, 6.302, 2.483], [1.78, 7.637, 7.93], [2.73, 8.748, 4.23], [0.022, 6.009, 10.008], [10.676, 7.793, 6.022], [7.274, 10.559, 1.108], [10.01, 10.802, 5.158], [5.007, 3.685, 0.259], [1.895, 0.695, 0.512], [7.068, 10.811, 5.423], [4.599, 10.708, 4.216], [8.033, 3.416, 7.212], [1.059, 2.993, 5.675], [2.588, 9.598, 10.119], [0.985, 7.83, 0.789], [8.13, 3.541, 4.137], [5.433, 2.577, 8.717], [9.823, 6.105, 3.451], [4.278, 6.975, 6.418]]}}, "run_times": ["melt and quench on the learned potential PET-MAD-S 1.6 (with VASP's single points, to correct its pressure), 6 runs (101 to 102 atoms): 5,761 to 7,866 s each on 4 vCPUs (AMD EPYC).", "r²SCAN+rVV10 relaxation in VASP, 6 runs (101 to 102 atoms): 271 to 660 s each on 16 vCPUs (AMD EPYC, Intel Xeon).", "r²SCAN response to a field in VASP, 4 runs (101 to 102 atoms): 638 to 1,121 s each on 16 vCPUs (AMD EPYC, Intel Xeon).", "r²SCAN response to a field in VASP (again, by damped steps, as the Born charges had missed their sum rule), 3 runs (101 to 102 atoms): 824 to 1,633 s each on 16 vCPUs (AMD EPYC, Intel Xeon).", "r²SCAN+rVV10 force constants in VASP, 4 runs (101 to 102 atoms): 275 to 870 s each on 16 vCPUs (AMD EPYC).", "r²SCAN+rVV10 elastic constants in VASP, 6 runs (101 to 102 atoms): 706 to 1,516 s each on 16 vCPUs (AMD EPYC, Intel Xeon).", "HSE06 levels in VASP, 4 runs (101 to 102 atoms): 134 to 171 s each on 16 vCPUs (AMD EPYC, Intel Xeon).", "r²SCAN optical spectrum in VASP, 4 runs (101 to 102 atoms): 334 to 751 s each on 16 vCPUs (AMD EPYC, Intel Xeon)."]}